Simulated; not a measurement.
{"formula": "Sr6CdHf(BO3)6", "space_group": "R-3", "property": "shifts of the vibrations at Γ with pressure", "method": {"name": "harmonic modes at Γ, from force constants by perturbation theory in r²SCAN, in cells with 2% less and more volume, with the shape and atoms relaxed", "program": "The DFT code, with our own scripts for the modes and their slopes", "known_error": "In our tests on 14 insulators without moments, half of 62 measured slopes, all under 10 cm⁻¹ per GPa, were met within 0.4, and nine in ten within 1.1."}, "notes": ["A Grüneisen parameter is −d ln ν/d ln V, and a slope is that times the frequency over the bulk modulus, both at zero pressure and 0 K.", "In our tests, two codes' Grüneisen parameters differed by up to 0.15 for lines above 170 cm⁻¹, and mostly by up to 0.4 for those from 90 to 150, and none under 90 was compared. For a line near 90 cm⁻¹ that pressure softens fast, they were −5.9 and −4.4.", "Polar modes are taken at their transverse frequencies.", "The values leave out spin–orbit coupling.", "The remaining notes are on the crystal's structure and ground state.", "The gap in r²SCAN is typically 20 to 30% too narrow, by our tests."], "values": {"highest_mode_slope_cm-1_per_GPa": 3.6, "highest_mode_gruneisen_parameter": 0.21, "least_gruneisen_parameter_of_modes_from_50_cm-1": -0.12, "modes": [{"frequency_cm-1": 81, "symmetry": "Au", "allowed_in": "infrared", "gruneisen_parameter": 2.3, "slope_cm-1_per_GPa": 2.4, "kinetic_energy_and_motion": "Sr 76%"}, {"frequency_cm-1": 85, "symmetry": "Eu", "allowed_in": "infrared", "gruneisen_parameter": 1.4, "slope_cm-1_per_GPa": 1.6, "kinetic_energy_and_motion": "Sr 78%"}, {"frequency_cm-1": 91, "symmetry": "Ag", "allowed_in": "Raman", "gruneisen_parameter": 3.4, "slope_cm-1_per_GPa": 4.0, "kinetic_energy_and_motion": "Sr 93%"}, {"frequency_cm-1": 97, "symmetry": "Eg", "allowed_in": "Raman", "gruneisen_parameter": 2.1, "slope_cm-1_per_GPa": 2.6, "kinetic_energy_and_motion": "Sr 94%"}, {"frequency_cm-1": 98, "symmetry": "Ag", "allowed_in": "Raman", "gruneisen_parameter": 2.9, "slope_cm-1_per_GPa": 3.7, "kinetic_energy_and_motion": "Sr 69%, O 30%"}, {"frequency_cm-1": 100, "symmetry": "Eu", "allowed_in": "infrared", "gruneisen_parameter": 1.1, "slope_cm-1_per_GPa": 1.5, "kinetic_energy_and_motion": "Cd 52%, Sr 28%"}, {"frequency_cm-1": 105, "symmetry": "Au", "allowed_in": "infrared", "gruneisen_parameter": 4.1, "slope_cm-1_per_GPa": 5.6, "kinetic_energy_and_motion": "Sr 42%, Cd 28%, O 23%"}, {"frequency_cm-1": 126, "symmetry": "Eu", "allowed_in": "infrared", "gruneisen_parameter": 1.3, "slope_cm-1_per_GPa": 2.2, "kinetic_energy_and_motion": "Sr 47%, Hf 26%, O 16%"}, {"frequency_cm-1": 128, "symmetry": "Au", "allowed_in": "infrared", "gruneisen_parameter": 0.3, "slope_cm-1_per_GPa": 0.5, "kinetic_energy_and_motion": "Hf 42%, Sr 28%, Cd 16%"}, {"frequency_cm-1": 129, "symmetry": "Eg", "allowed_in": "Raman", "gruneisen_parameter": 2.2, "slope_cm-1_per_GPa": 3.7, "kinetic_energy_and_motion": "Sr 86%"}, {"frequency_cm-1": 139, "symmetry": "Ag", "allowed_in": "Raman", "gruneisen_parameter": 2.0, "slope_cm-1_per_GPa": 3.6, "kinetic_energy_and_motion": "O 65%, Sr 27%"}, {"frequency_cm-1": 146, "symmetry": "Au", "allowed_in": "infrared", "gruneisen_parameter": 2.9, "slope_cm-1_per_GPa": 5.5, "kinetic_energy_and_motion": "Sr 37%, O 34%, Cd 22%"}, {"frequency_cm-1": 148, "symmetry": "Ag", "allowed_in": "Raman", "gruneisen_parameter": 1.9, "slope_cm-1_per_GPa": 3.7, "kinetic_energy_and_motion": "Sr 80%, O 17%"}, {"frequency_cm-1": 153, "symmetry": "Eg", "allowed_in": "Raman", "gruneisen_parameter": 1.9, "slope_cm-1_per_GPa": 3.8, "kinetic_energy_and_motion": "O 47%, Sr 46%"}, {"frequency_cm-1": 158, "symmetry": "Eu", "allowed_in": "infrared", "gruneisen_parameter": 2.6, "slope_cm-1_per_GPa": 5.4, "kinetic_energy_and_motion": "O 42%, Sr 37%"}, {"frequency_cm-1": 173, "symmetry": "Eu", "allowed_in": "infrared", "gruneisen_parameter": 1.62, "slope_cm-1_per_GPa": 3.6, "kinetic_energy_and_motion": "O 68%, Sr 17%"}, {"frequency_cm-1": 175, "symmetry": "Eg", "allowed_in": "Raman", "gruneisen_parameter": 1.7, "slope_cm-1_per_GPa": 3.9, "kinetic_energy_and_motion": "Sr 47%, O 43%"}, {"frequency_cm-1": 182, "symmetry": "Ag", "allowed_in": "Raman", "gruneisen_parameter": 2.29, "slope_cm-1_per_GPa": 5.4, "kinetic_energy_and_motion": "O 80%, Sr 15%"}, {"frequency_cm-1": 197, "symmetry": "Au", "allowed_in": "infrared", "gruneisen_parameter": 0.73, "slope_cm-1_per_GPa": 1.9, "kinetic_energy_and_motion": "Sr 44%, O 32%, Hf 21%"}, {"frequency_cm-1": 199, "symmetry": "Eg", "allowed_in": "Raman", "gruneisen_parameter": 1.65, "slope_cm-1_per_GPa": 4.3, "kinetic_energy_and_motion": "O 88%; turns BO₃ groups"}, {"frequency_cm-1": 202, "symmetry": "Au", "allowed_in": "infrared", "gruneisen_parameter": 1.42, "slope_cm-1_per_GPa": 3.7, "kinetic_energy_and_motion": "O 80%; shifts BO₃ groups"}, {"frequency_cm-1": 207, "symmetry": "Eu", "allowed_in": "infrared", "gruneisen_parameter": 1.92, "slope_cm-1_per_GPa": 5.2, "kinetic_energy_and_motion": "O 64%, Sr 23%; shifts BO₃ groups"}, {"frequency_cm-1": 230, "symmetry": "Au", "allowed_in": "infrared", "gruneisen_parameter": 2.3, "slope_cm-1_per_GPa": 6.9, "kinetic_energy_and_motion": "O 72%"}, {"frequency_cm-1": 233, "symmetry": "Eu", "allowed_in": "infrared", "gruneisen_parameter": 0.96, "slope_cm-1_per_GPa": 2.9, "kinetic_energy_and_motion": "O 69%, Sr 18%; turns BO₃ groups"}, {"frequency_cm-1": 235, "symmetry": "Eg", "allowed_in": "Raman", "gruneisen_parameter": 1.72, "slope_cm-1_per_GPa": 5.3, "kinetic_energy_and_motion": "O 87%; turns BO₃ groups"}, {"frequency_cm-1": 237, "symmetry": "Ag", "allowed_in": "Raman", "gruneisen_parameter": 1.52, "slope_cm-1_per_GPa": 4.7, "kinetic_energy_and_motion": "O 84%"}, {"frequency_cm-1": 251, "symmetry": "Au", "allowed_in": "infrared", "gruneisen_parameter": 1.58, "slope_cm-1_per_GPa": 5.2, "kinetic_energy_and_motion": "O 86%; turns BO₃ groups"}, {"frequency_cm-1": 255, "symmetry": "Eg", "allowed_in": "Raman", "gruneisen_parameter": 1.94, "slope_cm-1_per_GPa": 6.4, "kinetic_energy_and_motion": "O 87%; turns BO₃ groups"}, {"frequency_cm-1": 257, "symmetry": "Eu", "allowed_in": "infrared", "gruneisen_parameter": 2.07, "slope_cm-1_per_GPa": 6.9, "kinetic_energy_and_motion": "O 80%"}, {"frequency_cm-1": 265, "symmetry": "Ag", "allowed_in": "Raman", "gruneisen_parameter": 1.55, "slope_cm-1_per_GPa": 5.4, "kinetic_energy_and_motion": "O 79%"}, {"frequency_cm-1": 285, "symmetry": "Eg", "allowed_in": "Raman", "gruneisen_parameter": 1.28, "slope_cm-1_per_GPa": 4.7, "kinetic_energy_and_motion": "O 86%; shifts BO₃ groups"}, {"frequency_cm-1": 299, "symmetry": "Eu", "allowed_in": "infrared", "gruneisen_parameter": 1.65, "slope_cm-1_per_GPa": 6.4, "kinetic_energy_and_motion": "O 86%; turns BO₃ groups"}, {"frequency_cm-1": 327, "symmetry": "Au", "allowed_in": "infrared", "gruneisen_parameter": 1.56, "slope_cm-1_per_GPa": 6.6, "kinetic_energy_and_motion": "O 84%"}, {"frequency_cm-1": 339, "symmetry": "Eg", "allowed_in": "Raman", "gruneisen_parameter": 0.94, "slope_cm-1_per_GPa": 4.1, "kinetic_energy_and_motion": "O 90%; shifts BO₃ groups"}, {"frequency_cm-1": 344, "symmetry": "Au", "allowed_in": "infrared", "gruneisen_parameter": 1.22, "slope_cm-1_per_GPa": 5.5, "kinetic_energy_and_motion": "O 89%; turns BO₃ groups"}, {"frequency_cm-1": 344, "symmetry": "Eu", "allowed_in": "infrared", "gruneisen_parameter": 1.05, "slope_cm-1_per_GPa": 4.7, "kinetic_energy_and_motion": "O 83%"}, {"frequency_cm-1": 368, "symmetry": "Ag", "allowed_in": "Raman", "gruneisen_parameter": 1.51, "slope_cm-1_per_GPa": 7.2, "kinetic_energy_and_motion": "O 92%; turns BO₃ groups"}, {"frequency_cm-1": 378, "symmetry": "Ag", "allowed_in": "Raman", "gruneisen_parameter": 0.69, "slope_cm-1_per_GPa": 3.4, "kinetic_energy_and_motion": "O 88%"}, {"frequency_cm-1": 572, "symmetry": "Au", "allowed_in": "infrared", "gruneisen_parameter": 0.19, "slope_cm-1_per_GPa": 1.4, "kinetic_energy_and_motion": "O 91%; bends BO₃ groups"}, {"frequency_cm-1": 573, "symmetry": "Eg", "allowed_in": "Raman", "gruneisen_parameter": 0.23, "slope_cm-1_per_GPa": 1.7, "kinetic_energy_and_motion": "O 91%; bends BO₃ groups"}, {"frequency_cm-1": 573, "symmetry": "Eu", "allowed_in": "infrared", "gruneisen_parameter": 0.24, "slope_cm-1_per_GPa": 1.8, "kinetic_energy_and_motion": "O 91%; bends BO₃ groups"}, {"frequency_cm-1": 577, "symmetry": "Ag", "allowed_in": "Raman", "gruneisen_parameter": 0.29, "slope_cm-1_per_GPa": 2.2, "kinetic_energy_and_motion": "O 93%; bends BO₃ groups"}, {"frequency_cm-1": 615, "symmetry": "Au", "allowed_in": "infrared", "gruneisen_parameter": 0.31, "slope_cm-1_per_GPa": 2.5, "kinetic_energy_and_motion": "O 90%; bends BO₃ groups"}, {"frequency_cm-1": 628, "symmetry": "Eg", "allowed_in": "Raman", "gruneisen_parameter": 0.34, "slope_cm-1_per_GPa": 2.8, "kinetic_energy_and_motion": "O 88%; bends BO₃ groups"}, {"frequency_cm-1": 629, "symmetry": "Eu", "allowed_in": "infrared", "gruneisen_parameter": 0.32, "slope_cm-1_per_GPa": 2.6, "kinetic_energy_and_motion": "O 89%; bends BO₃ groups"}, {"frequency_cm-1": 640, "symmetry": "Ag", "allowed_in": "Raman", "gruneisen_parameter": 0.35, "slope_cm-1_per_GPa": 2.9, "kinetic_energy_and_motion": "O 83%, B 17%; bends BO₃ groups"}, {"frequency_cm-1": 732, "symmetry": "Eu", "allowed_in": "infrared", "gruneisen_parameter": -0.12, "slope_cm-1_per_GPa": -1.1, "kinetic_energy_and_motion": "B 79%, O 21%; bends BO₃ groups"}, {"frequency_cm-1": 739, "symmetry": "Au", "allowed_in": "infrared", "gruneisen_parameter": -0.08, "slope_cm-1_per_GPa": -0.8, "kinetic_energy_and_motion": "B 78%, O 22%; bends BO₃ groups"}, {"frequency_cm-1": 750, "symmetry": "Eg", "allowed_in": "Raman", "gruneisen_parameter": -0.05, "slope_cm-1_per_GPa": -0.5, "kinetic_energy_and_motion": "B 77%, O 23%; bends BO₃ groups"}, {"frequency_cm-1": 755, "symmetry": "Ag", "allowed_in": "Raman", "gruneisen_parameter": -0.04, "slope_cm-1_per_GPa": -0.3, "kinetic_energy_and_motion": "B 75%, O 25%; bends BO₃ groups"}, {"frequency_cm-1": 927, "symmetry": "Au", "allowed_in": "infrared", "gruneisen_parameter": 0.26, "slope_cm-1_per_GPa": 3.1, "kinetic_energy_and_motion": "O 97%; stretches B–O symmetrically"}, {"frequency_cm-1": 936, "symmetry": "Eu", "allowed_in": "infrared", "gruneisen_parameter": 0.26, "slope_cm-1_per_GPa": 3.2, "kinetic_energy_and_motion": "O 99%; stretches B–O symmetrically"}, {"frequency_cm-1": 942, "symmetry": "Eg", "allowed_in": "Raman", "gruneisen_parameter": 0.27, "slope_cm-1_per_GPa": 3.2, "kinetic_energy_and_motion": "O 99%; stretches B–O symmetrically"}, {"frequency_cm-1": 963, "symmetry": "Ag", "allowed_in": "Raman", "gruneisen_parameter": 0.21, "slope_cm-1_per_GPa": 2.7, "kinetic_energy_and_motion": "O 99%; stretches B–O symmetrically"}, {"frequency_cm-1": 1162, "symmetry": "Au", "allowed_in": "infrared", "gruneisen_parameter": 0.39, "slope_cm-1_per_GPa": 5.9, "kinetic_energy_and_motion": "B 76%, O 24%; stretches B–O antisymmetrically"}, {"frequency_cm-1": 1168, "symmetry": "Eg", "allowed_in": "Raman", "gruneisen_parameter": 0.42, "slope_cm-1_per_GPa": 6.3, "kinetic_energy_and_motion": "B 73%, O 27%; stretches B–O antisymmetrically"}, {"frequency_cm-1": 1201, "symmetry": "Eu", "allowed_in": "infrared", "gruneisen_parameter": 0.4, "slope_cm-1_per_GPa": 6.2, "kinetic_energy_and_motion": "B 73%, O 27%; stretches B–O antisymmetrically"}, {"frequency_cm-1": 1281, "symmetry": "Ag", "allowed_in": "Raman", "gruneisen_parameter": 0.36, "slope_cm-1_per_GPa": 5.9, "kinetic_energy_and_motion": "B 68%, O 32%; stretches B–O antisymmetrically"}, {"frequency_cm-1": 1311, "symmetry": "Eu", "allowed_in": "infrared", "gruneisen_parameter": 0.24, "slope_cm-1_per_GPa": 4.0, "kinetic_energy_and_motion": "B 74%, O 26%; stretches B–O antisymmetrically"}, {"frequency_cm-1": 1322, "symmetry": "Eg", "allowed_in": "Raman", "gruneisen_parameter": 0.21, "slope_cm-1_per_GPa": 3.7, "kinetic_energy_and_motion": "B 73%, O 26%; stretches B–O antisymmetrically"}, {"frequency_cm-1": 1327, "symmetry": "Ag", "allowed_in": "Raman", "gruneisen_parameter": 0.16, "slope_cm-1_per_GPa": 2.8, "kinetic_energy_and_motion": "B 74%, O 26%; stretches B–O antisymmetrically"}, {"frequency_cm-1": 1339, "symmetry": "Au", "allowed_in": "infrared", "gruneisen_parameter": 0.21, "slope_cm-1_per_GPa": 3.6, "kinetic_energy_and_motion": "B 73%, O 27%; stretches B–O antisymmetrically"}], "bulk_modulus_GPa": 77, "percent_change_of_axes_for_1_percent_of_volume": {"a": 0.41, "c": 0.18}}, "structure": {"cell": {"a": 12.229, "c": 9.318}, "sites": [["Sr", "18f", 0.0343, 0.467, 0.3125], ["Cd", "3a", 0, 0, 0], ["Hf", "3b", 0, 0, 0.5], ["B", "18f", 0.0599, 0.1947, 0.2364], ["O", "18f", 0.0092, 0.265, 0.1883], ["O", "18f", 0.031, 0.8666, 0.1533], ["O", "18f", 0.0443, 0.1591, 0.3817]], "relaxed_in": "r²SCAN", "starting_structure": "a calculated one from the Materials Cloud three-dimensional crystals database, as copied in the data set Massive Atomic Diversity"}, "ground_state": {"method": "r²SCAN", "program": "dft", "energy_above_hull_meV_per_atom": 0, "magnetic_order": "none"}, "notes_on_the_results": {"notes": ["A separate calculation of its harmonic spectrum, by frozen waves, found no imaginary mode at its own wavevectors."]}, "run_times": {"this_property": ["r²SCAN relaxation in a fixed cell, 5 runs (32 atoms, 100 k-points): from 14 s (1 step) to 38 s (6 steps) on 16 vCPUs (AMD EPYC), summing to 2.2 min.", "r²SCAN DFPT Γ-point phonons with their ground state, 3 runs (32 atoms, 3×3×3 k-mesh): 67 to 88 s each on 16 vCPUs (Intel Xeon), summing to 3.8 min.", "Together these used 96 vCPU-minutes."]}}